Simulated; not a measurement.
{"formula": "Ca2IrSi", "space_group": "R3m", "property": "electric field gradients and quadrupole couplings", "method": {"name": "r²SCAN+rVV10", "program": "dft", "known_error": "These runs use's own PAW data, which differ from the ground state's."}, "notes": ["The gradients are for atoms at rest. Vzz is the tensor's principal value of largest size. A coupling is the size of eQVzz/h, for the isotope's tabulated quadrupole moment Q (Stone, IAEA, INDC(NDS)-0833, 2021). A site's number counts its element's sites in the structure's order.", "Spin–orbit coupling is left out, which can move the gradients at and beside Ir. In our tests it moved some heavy elements' by next to nothing, and Bi's in Bi₂Se₃ by over half."], "caution": "Some of these results are doubtful; see the notes after them.", "values": {"sites": {"Ca1": {"Vzz_1e21_V_per_m2": -0.24, "asymmetry": 0.0, "isotope": "43Ca", "quadrupole_coupling_size_MHz": 0.238, "highest_NQR_line_MHz": 0.051}, "Ca2": {"Vzz_1e21_V_per_m2": -0.26, "asymmetry": 0.0, "isotope": "43Ca", "quadrupole_coupling_size_MHz": 0.258, "highest_NQR_line_MHz": 0.055}, "Ir": {"Vzz_1e21_V_per_m2": 17.3, "asymmetry": 0.0, "Vzz_axis": "along c", "isotope": "191Ir", "quadrupole_coupling_size_MHz": 342, "highest_NQR_line_MHz": 171}, "Si": {"Vzz_1e21_V_per_m2": 5.88, "asymmetry": 0.0}}}, "structure": {"cell": {"a": 4.072, "c": 22.945}, "sites": [["Ca", "3a", 0, 0, 0], ["Ca", "3a", 0, 0, 0.1734], ["Ir", "3a", 0, 0, 0.4198], ["Si", "3a", 0, 0, 0.7534]], "relaxed_in": "r²SCAN+rVV10", "starting_structure": "a calculated one from the Alexandria database"}, "ground_state": {"method": "r²SCAN+rVV10", "program": "dft", "energy_above_hull_meV_per_atom": 61, "magnetic_order": "none"}, "notes_on_the_results": {"notes": ["By Löwdin's projections in the DFT code, Ir's d orbitals hold 8.22 electrons, and dxy + dx²−y² − (dxz + dyz)/2 − dz² is −0.16, with z along the axis of Vzz. These counts move charge from anions to cations, so they compare only between sites with like neighbours, and to about 0.03 electron. A positive imbalance makes Vzz more positive, but uneven p orbitals, which aren't counted, often outweigh it.", "The gradient at Ir is less sure than the known error says.", "At Ca1, Ca2 and Si, a coarser mesh of k-points may change the gradient by up to a quarter, or by 0.04 × 10²¹ V/m² where it is small."]}, "run_times": {"this_property": ["r²SCAN+rVV10 single point with electric field gradients (4 atoms, 10,800 k-points): 2.1 min on 4 vCPUs (Intel Xeon).", "r²SCAN+rVV10 single point with electric field gradients on a coarser k-mesh as a check (4 atoms, 4,000 k-points): 1.7 min on 4 vCPUs (Intel Xeon).", "r²SCAN+rVV10 single point (4 atoms, 2,048 k-points): 25 s on 4 vCPUs (AMD EPYC).", "Together these used 17 vCPU-minutes."]}}